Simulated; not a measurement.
{"formula": "Y2ZnSi", "space_group": "P2_1/m", "property": "magnetic moments under pressure", "method": {"name": "r²SCAN, from cells of slightly less and more volume with the shape and atoms relaxed, at 0 K", "program": "dft", "known_error": "In our tests of r²SCAN on three strongly magnetic metals, the net moment's fall with pressure was within 12% of the measured one in two of them, but three times too small in YFe₂, and in 29 crystals whose d ln m/d ln V was 1 or more, another meta-GGA found no magnetic order in half, and typically differed by a factor of two in the rest."}, "caution": "The crystal's structure or ground state is in some doubt; see the notes after the results.", "structure": {"cell": {"a": 5.78, "b": 4.033, "c": 8.311, "beta": 108.92}, "sites": [["Y", "2e", 0.2098, 0.25, 0.4288], ["Y", "2e", 0.7139, 0.25, 0.9296], ["Zn", "2e", 0.645, 0.25, 0.284], ["Si", "2e", 0.1441, 0.25, 0.7868]], "relaxed_in": "r²SCAN", "starting_structure": "a calculated one from the Alexandria database"}, "values": {"log_moment_slope_with_log_volume": -0.8, "hydrostatic_bulk_modulus_GPa": 75.9}, "ground_state": {"method": "r²SCAN", "program": "dft", "energy_above_hull_meV_per_atom": 16, "magnetic_order": "ferromagnetic"}, "notes_on_the_results": {"notes": ["With 2% less and more volume (steps of 0.02 in ln V), and the shape and atoms relaxed, in the same magnetic order, the pressure changes by +1.58 and −1.46 GPa, which is a bulk modulus of 75.9 GPa. Each 1% of volume changes a by 0.31%, b by 0.30% and c by 0.36%, and the angles too.", "The integral of the spin density's size, which is 0.19 μB per atom, changes by +1.63% when squeezed and by −1.56% when stretched, so d ln m/d ln V is −0.80. The net moment changes by +0.016 and −0.015 μB per formula unit.", "The remaining notes are on the crystal's structure and ground state.", "DFT often gives a metal weak moments that the real one lacks, so this one's may not be real."]}, "run_times": {"this_property": ["r²SCAN relaxation in a fixed cell, 7 runs (8 atoms, 480 k-points, spin-polarised): from 30 s (2 steps) to 72 s (3 steps) on 16 vCPUs (AMD EPYC), summing to 5.2 min."]}}